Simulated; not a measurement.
{"formula": "Pb2IrF8", "space_group": "C2/m", "property": "Mössbauer parameters", "of": {"nucleus": "193Ir"}, "method": {"name": "r²SCAN", "program": "dft", "known_error": "These runs use the DFT code's usual PAW data, as the ground state did."}, "notes": ["The hyperfine field rests on the calculated magnetic order, leaves out its orbital and dipolar parts, which can be as large, and isn't given as a value. It has hardly been tested at this nucleus, and may be several times off.", "Spin–orbit coupling is left out, which can move the gradients at and beside Pb and Ir. In our tests it moved some heavy elements' by next to nothing, and Bi's in Bi₂Se₃ by over half.", "The gradients are those of the magnetic state, whose order, uneven filling of the orbitals or slight distortion can give a site a gradient or an asymmetry that the structure's symmetry forbids.", "The gradient at Ir depends on how its open d shell is filled, which spin–orbit coupling, left out here, can change. In our tests on four salts of Fe with nearly degenerate d orbitals, the splittings were mostly 1.6 to 3 times too large.", "The remaining notes are on the crystal's structure and ground state.", "The magnetic orders were compared without spin–orbit coupling, which is strong on Ir, and can change which is lowest.", "r²SCAN can choose the wrong magnetic order, or give one to a crystal that really has none."], "caution": "The crystal's structure or ground state is in some doubt; see the notes after the results.", "structure": {"cell": {"a": 10.451, "b": 7.632, "c": 4.764, "beta": 109.14}, "sites": [["Pb", "4i", 0.3436, 0, 0.6529], ["Ir", "2a", 0, 0, 0], ["F", "4i", 0.1176, 0, 0.766], ["F", "4i", 0.4183, 0, 0.1888], ["F", "8j", 0.12, 0.1788, 0.2489]], "relaxed_in": "r²SCAN", "starting_structure": "a guess, made by putting other elements into another crystal's structure, and relaxing or resizing it with learned potentials"}, "values": {"sites": {"Ir": {"isomer_shift_mm_per_s": -1.8, "quadrupole_splitting_mm_per_s": -6.27, "Vzz_1e21_V_per_m2": -38.3, "asymmetry": 0.62, "Vzz_axis": "along b", "contact_hyperfine_field_T": null}}}, "ground_state": {"method": "r²SCAN", "program": "dft", "energy_above_hull_meV_per_atom": 3, "magnetic_order": "ferromagnetic", "kind_of_order_is_decided_in_this_method": false}, "notes_on_the_results": {"notes": ["The parameters are for atoms at rest. Velocities are for the γ ray of 73 keV. The splitting has the sign of eQVzz, for the ground level's tabulated quadrupole moment Q of +751 mb (Stone, IAEA, INDC(NDS)-0833, 2021).", "At Ir the calculation gives a contact hyperfine field of −42.6 T, counted as positive along the crystal's net spin moment.", "By Löwdin's projections in the DFT code, Ir's d orbitals hold 6.71 electrons, and dxy + dx²−y² − (dxz + dyz)/2 − dz² is −0.59, with z along the axis of Vzz. These counts move charge from anions to cations, so they compare only between sites with like neighbours, and to about 0.03 electron. A positive imbalance makes Vzz more positive, but uneven p orbitals, which aren't counted, often outweigh it.", "The isomer shift is against Ir metal, from the density at the nucleus by a straight line that is fitted to the measured shifts of 7 sites. So few sites make the known error itself unsure, and five of them are complex ions, which we calculated in salts of our own choice.", "The remaining notes are on the crystal's structure and ground state.", "Learned potentials relaxed some other structures of this formula and put them higher, and DFT didn't calculate them, so one may still be lower.", "The magnetic order is undecided, since the lowest states are too close to rank with confidence.", "Without a U, the gap in r²SCAN of a compound with moments on an open d shell can be several times too narrow.", "We don't give the band gap with spin–orbit coupling, which is in doubt."]}, "run_times": {"this_property": ["r²SCAN single point with electric field gradients (11 atoms, 256 k-points, spin-polarised): 59 s on 4 vCPUs (Intel Xeon).", "r²SCAN single point (11 atoms, 256 k-points, spin-polarised): 34 s on 16 vCPUs (Intel Xeon).", "Together these used 13 vCPU-minutes."]}}